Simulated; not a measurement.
{"formula": "Sc3Pd4Zn4", "space_group": "Immm", "property": "relaxed structure and formation energy", "method": {"name": "r²SCAN", "program": "dft", "known_error": "On alloys and other crystals with few anions or none in our tests, it missed measured formation enthalpies by 0.05 eV per atom and volumes by 1.5% on average. Its competing phases and elements may have used any of our builds. Put on one zero, their energies agreed within 0.13 meV per atom in nine of ten, but about one magnetic run in fifty ended in another state."}, "notes": ["A learned potential took the relaxation's first steps, and DFT finished it. No distortion of lower symmetry was looked for, except any that an order of spins or orbitals brings, so the crystal may be unstable against one.", "The hull is built from a list of measured and predicted phases of these elements, in the same method. Most of those were relaxed by a learned potential and then loosely by DFT, which in a few left the potential's cell as it was.", "In our tests the cohesive energies of 22 transition metals missed by 0.4 eV per atom on average, and a compound carries its elements' errors in proportion.", "The states at the Fermi level are averaged over about 0.1 eV.", "A label such as Sc1 counts that element's sites, in the structure's order.", "The formation energy is relative to hcp Sc (ferromagnetic in r²SCAN, unlike the real metal; the moments lower that metal by about 40 meV per Sc atom), fcc Pd (ferromagnetic in r²SCAN, unlike the real metal; the moments lower that metal by about 10 meV per Pd atom) and hcp Zn.", "Our list of phases has no other structure of this formula, so none was compared."], "values": {"formation_energy_eV_per_atom": -0.612, "energy_above_hull_meV_per_atom": 101, "cohesive_energy_eV_per_atom": 3.74, "band_gap_eV": 0.0, "states_at_fermi_level_per_eV_per_atom": 0.51, "unenhanced_sommerfeld_coefficient_mJ_per_K2_per_mol_of_atoms": 1.2, "density_g_per_cm3": 7.22, "volume_Å3_per_atom": 17.18, "magnetic_order": "none", "dimensions_of_bonding": 3, "is_polar": false, "nearest_neighbours_Å": {"Pd–Zn": 2.5, "Sc–Pd": 2.83}, "neighbours": {"Sc1": "6 Pd (4 at 2.95 and 2 at 3.05 Å), 8 Zn at 3.38 Å and 2 Sc at 3.69 Å", "Sc2": "6 Pd (2 at 2.83 and 4 at 2.87 Å), 6 Zn (4 at 2.95 and 2 at 3.22 Å) and 3 Sc (1 at 3.35 and 2 at 3.69 Å)", "Pd1": "2 Zn at 2.50 Å (144° apart), 1 Pd at 2.84 Å and 6 Sc (4 at 2.87 and 2 at 2.95 Å)", "Pd2": "6 Zn (4 at 2.50 and 2 at 2.62 Å) and 3 Sc (2 at 2.83 and 1 at 3.05 Å)", "Zn": "4 Pd (3 at 2.50 and 1 at 2.62 Å), 3 Zn (2 at 2.88 and 1 at 3.08 Å) and 5 Sc (2 at 2.95, 1 at 3.22 and 2 at 3.38 Å)"}, "lowest_mixture_of_other_formulas": [{"formula": "ScPdZn", "space_group": "Cmcm", "share_of_atoms": 0.818, "formation_energy_eV_per_atom": -0.739, "structure_is_from": "the Materials Project"}, {"formula": "PdZn", "space_group": "P4/mmm", "share_of_atoms": 0.182, "formation_energy_eV_per_atom": -0.596, "structure_is_from": "the Materials Project"}], "energy_above_that_mixture_meV_per_atom": 101}, "structure": {"cell": {"a": 3.687, "b": 7.456, "c": 13.749}, "sites": [["Sc", "2a", 0, 0, 0], ["Sc", "4j", 0.5, 0, 0.3783], ["Pd", "4h", 0, 0.1905, 0.5], ["Pd", "4i", 0, 0, 0.2221], ["Zn", "8l", 0, 0.2935, 0.3271]], "relaxed_in": "r²SCAN", "before_relaxation": {"source": "a calculated one from the Alexandria database", "space_group": "Immm", "cell": {"a": 3.733, "b": 7.57, "c": 13.742}, "sites": [["Sc", "2a", 0, 0, 0], ["Sc", "4j", 0.5, 0, 0.3771], ["Pd", "4h", 0, 0.1884, 0.5], ["Pd", "4i", 0, 0, 0.2187], ["Zn", "8l", 0, 0.2906, 0.3257]]}}, "notes_on_the_results": {"notes": ["No lower state came from starting with parallel or opposed spins."]}, "run_times": {"relaxation_and_ground_state": ["The learned potential PET-MAD, first guess at the structure, which DFT may not use (11 atoms): 11 s on 4 vCPUs (Intel Xeon).", "r²SCAN single point, 7 runs (11 atoms): from 14 s (192 k-points, light settings) to 44 s (192 k-points, spin-polarised, light settings) on 4 vCPUs (Intel Xeon), summing to 3.2 min.", "r²SCAN single point, 4 runs: from 9 s (11 atoms, 540 k-points) to 29 s (22 atoms, 96 k-points, spin-polarised, light settings) on 16 vCPUs (Intel Xeon), summing to 81 s.", "r²SCAN relaxation (11 atoms, 225 k-points, 7 steps): 18 s on 16 vCPUs (Intel Xeon).", "r²SCAN single point with band energies (11 atoms, 288 k-points, bands at 193 k-points): 17 s on 16 vCPUs (Intel Xeon).", "Together these used 44 vCPU-minutes."]}}